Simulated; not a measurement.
{"formula": "V2CrGe", "space_group": "P4_2/mmc", "property": "plasma frequency and Fermi velocity", "method": {"name": "r²SCAN", "program": "The DFT code and BoltzTraP2 26.3.1", "known_error": "In our tests on 28 metals, its plasma frequencies missed the measured ones by 13% in the median and were mostly too high, most of all in the magnets Fe and FeSn, at 1.7 and 2.6 times the measured."}, "notes": ["BoltzTraP2 interpolated the bands from 252 irreducible k-points. The sums over the Fermi surface are at 300 K, without spin–orbit coupling. The plasma frequency is Drude's, unscreened. All electrons are taken to have one mean free path λ, which isn't calculated. Correlations that make electrons heavier are left out.", "These are the figures of the magnetic order that is given, and can change much with that order.", "The remaining notes are on the crystal's structure and ground state.", "r²SCAN puts the magnetic metals Cr, Fe and Co too low in energy beside many of their compounds, so one that has been made can seem unstable, most of all where that element is among its competing phases.", "r²SCAN can give a metal moments that are too large, or that the real one lacks, and can choose the wrong order."], "structure": {"cell": {"a": 4.698, "c": 4.699}, "sites": [["V", "4j", 0.247, 0, 0], ["Cr", "2f", 0.5, 0.5, 0.25], ["Ge", "2c", 0, 0.5, 0]], "relaxed_in": "r²SCAN", "starting_structure": "a calculated one from the Open Quantum Materials Database"}, "values": {"plasma_frequency_eV": 2.13, "rms_fermi_velocity_1e5_m_per_s": 2.06, "resistivity_times_mean_free_path_1e-16_ohm_m2": 24.1, "lowest_plasma_frequency_eV": 2.12, "highest_plasma_frequency_eV": 2.16, "resistivity_times_mean_free_path_along_best_axis_1e-16_ohm_m2": 23.0, "resistivity_times_mean_free_path_along_worst_axis_1e-16_ohm_m2": 24.7}, "ground_state": {"method": "r²SCAN", "program": "dft", "energy_above_hull_meV_per_atom": 19, "magnetic_order": "antiferromagnetic"}, "notes_on_the_results": {"notes": ["The plasma frequency is 2.12 eV in the ab plane and 2.16 along c, with a root mean square of 2.13. On their own k-mesh, these sums have 0.53 states per eV and atom at the Fermi level.", "The resistivity times λ is 24.7 × 10⁻¹⁶ Ω m² in the ab plane and 23.0 along c, with a harmonic mean of 24.1."]}, "run_times": {"this_property": ["r²SCAN single point with band energies, 5 runs (16 atoms, 432 k-points, spin-polarised): from 31 s (bands at 48 k-points) to 64 s (bands at 320 k-points) on 16 vCPUs (AMD EPYC), summing to 3.8 min.", "BoltzTraP2, band interpolation and Boltzmann transport, 3 runs (16 atoms): from 4 s (22 bands, 48 irreducible k-points) to 6 s (22 bands, 252 irreducible k-points) on 4 vCPUs (AMD EPYC), summing to 15 s.", "Together these used 62 vCPU-minutes."]}}